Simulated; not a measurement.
{"stack_from_the_bottom_up": "Ru(0001) | Pt2Si(112)", "subject": "The electrical resistance and the adhesion of a clean, sharp join of two conductors, as at the floor of a via in a chip's wiring.", "series": ["Sharp joins with Ru(0001) (what changes is the other conductor, and with it the match of the lattices)", "Sharp joins with Pt2Si(112) (what changes is the other conductor, and with it the match of the lattices)"], "method": {"structure": "Plane-wave PAW r²SCAN in our DFT code, at 0 K, with a smooth cutoff centred on 570 eV and no spin–orbit coupling. The slab has 135 atoms and 93 Å², with vacuum beyond it and a dipole correction. Its crystals share one plane lattice, at which each bulk was relaxed along the normal. Each lead's outer planes keep that bulk's spacing, and the upper ones move as one block. The rest was relaxed with 10 k-points in the plane and 0.2 eV of Gaussian smearing, without spin.", "search": "The learned potentials PET-MAD-XS and PET-MAD proposed forms, in 360 relaxations and short anneals. Those varied each crystal's translation and twin, and the number of each lead's atoms at its face (by whole formula units), which come from or go to its bulk. 2 of 2 independent searches ended within 0.01 J/m² of PET-MAD's lowest. r²SCAN relaxed 6 forms, and the lowest that kept both leads' crystals whole is given. The faces, their terminations and orientation, and the repeat were chosen, and not searched. The interfaces were kept sharp, so mixing and reaction weren't tried.", "resistance": "Landauer transmission at zero bias between two semi-infinite perfect crystals, from plane-wave PAW DFT in our DFT code, in r²SCAN, PBEsol, LAK (the meta-GGA of Lebeda, Aschebrock and Kümmel) and PBEsol+SOC (with spin–orbit coupling), all on one structure. The junction's potential comes from a slab of 270 atoms, with about 15 Å or more of each crystal, k-points that span 38 Å or more, a Gaussian smearing of 0.1 eV and no search for lower electronic states. Each crystal's potential comes from a bulk run of its own. The plane waves fade out smoothly around 570 eV in r²SCAN, 360 eV in PBEsol, 570 eV in LAK and 360 eV in PBEsol+SOC. The conductance per area, G, is averaged over the electrons' energies at 300 K, with the atoms at rest, and is summed over 58 inequivalent k-points in r²SCAN, on a fixed mesh of 14×8. With G₁ and G₂ the perfect crystals' ballistic conductances, the specific resistance is 1/G − (1/G₁ + 1/G₂)/2, a formula that takes the arriving electrons' directions to be randomised. 1 fΩ m² is 10⁻¹⁵ Ω m².", "adhesion": "The work of adhesion parts two materials. A bare lead is left with a perfect, pure face, for which any atoms come from or go to its bulk. Each half keeps the stack's plane lattice, and was shaken and relaxed by r²SCAN, with no search for reconstructions. The energies are single points with 20 k-points and 0.15 eV of smearing, extrapolated to none, each with a search for lower electronic states, which tries other magnetic orders in r²SCAN only. PBEsol and RPBE use r²SCAN's structures, scaled evenly to their own mean volume of the two leads."}, "checks_and_errors": {"resistance": "This method missed its lab check. On sharp joins of 27 pairs of elemental metals, the main method differed from the resistances measured in cold, mostly sputtered multilayers by a factor of 1.8 on average, with 16 too high, and several off by over threefold. A magnet counted by a quarter of the sum of its two spins' resistances. Without the 4 pairs that mix most in those samples the mean factor was 1.6. Where two pairs' measurements differ by over 75%, it ordered them rightly 83% of the time. Through a layer of h-BN it was many orders of magnitude under the one measurement, whose transferred sheet may not have been in clean contact. We found no usable measurement for a conducting liner, a residue or a compound's join. As a second code, SIESTA with TBtrans repeated 88 of our smaller junctions in PBEsol, on the same structures and by the same formula. Of those, 53 had a liner or residue, and 81 were drawn at random. It gave no result on 2 more. It hadn't finished 2 more. Our DFT code's whole resistance differed from SIESTA's by a median 1.9%, and by at most 17%.", "adhesion": "Works of adhesion missed our lab check, on 12 similar pairs, nearly all with Cu. Clean cells at 0 K differed from the measurements, most of which were made hot, by 99% of their size on average (10 too high).", "our_tests_of_these_stacks": "In 12 stacks, longer leads with refined k-points moved the resistance by under 4%, but by 9% through graphene. In eight, denser k-points moved the work by under 1%. Relaxing 4 Å more of each lead moved the work by up to 3%, and the resistance by up to 4% in six joins and by 5, 9 and 21% through three crystalline films. In 12 joins drawn at random, a search of twice the effort from another seed found a form over 0.01 J/m² lower once, by 0.02 J/m². Another orientation can change both values far more. ", "limits": "A real join is often rough, mixed or contaminated. A small repeat has no widely spaced misfit dislocations, and fixes the crystals' orientation and strain."}, "layers_in_r²SCAN": {"lower Ru": {"crystal": "hcp", "surface_cells": 15, "principal_strains_in_the_plane_percent": [-0.2, -1.9], "strain_along_the_normal_percent": 0.6}, "upper Pt2Si": {"crystal": "space group I4/mmm", "surface_cells": 4, "principal_strains_in_the_plane_percent": [1.9, 0.2], "strain_along_the_normal_percent": -1.1, "least_angle_between_its_closest_rows_and_those_of_the_crystal_below_deg": 0}, "atoms_added_to_the_lower_and_the_upper_lead's_perfect_face": [0, 0]}, "resistance": {"by_method": {"r²SCAN": {"specific_resistance_fOhm_m2": 1.61, "conductance_per_fOhm_m2": 0.3924, "perfect_crystal's_ballistic_conductance_per_fOhm_m2": {"lower Ru": 1.7, "upper Pt2Si": 0.772}, "percent_of_channels_reflected": {"lower Ru": 77.0, "upper Pt2Si": 49.2}, "percent_that_must_reflect_for_want_of_a_channel_at_the_same_wavevector_of_this_cell": {"lower Ru": 55.0, "upper Pt2Si": 0.0}, "change_in_the_resistance_on_every_other_k_point_percent": -1.4}, "PBEsol": {"specific_resistance_fOhm_m2": 1.65, "conductance_per_fOhm_m2": 0.3849, "perfect_crystal's_ballistic_conductance_per_fOhm_m2": {"lower Ru": 1.7, "upper Pt2Si": 0.768}, "percent_of_channels_reflected": {"lower Ru": 77.3, "upper Pt2Si": 49.9}, "percent_that_must_reflect_for_want_of_a_channel_at_the_same_wavevector_of_this_cell": {"lower Ru": 55.0, "upper Pt2Si": 0.0}, "change_in_the_resistance_on_every_other_k_point_percent": -1.5}, "LAK": {"specific_resistance_fOhm_m2": 1.6, "conductance_per_fOhm_m2": 0.3942, "perfect_crystal's_ballistic_conductance_per_fOhm_m2": {"lower Ru": 1.71, "upper Pt2Si": 0.774}, "percent_of_channels_reflected": {"lower Ru": 77.0, "upper Pt2Si": 49.1}, "percent_that_must_reflect_for_want_of_a_channel_at_the_same_wavevector_of_this_cell": {"lower Ru": 55.0, "upper Pt2Si": 0.0}, "change_in_the_resistance_on_every_other_k_point_percent": -1.2}, "PBEsol+SOC": {"specific_resistance_fOhm_m2": 1.82, "conductance_per_fOhm_m2": 0.3541, "perfect_crystal's_ballistic_conductance_per_fOhm_m2": {"lower Ru": 1.68, "upper Pt2Si": 0.713}, "percent_of_channels_reflected": {"lower Ru": 78.9, "upper Pt2Si": 50.3}, "percent_that_must_reflect_for_want_of_a_channel_at_the_same_wavevector_of_this_cell": {"lower Ru": 58.0, "upper Pt2Si": 0.0}, "change_in_the_resistance_on_every_other_k_point_percent": -1.4}}, "range_across_methods_as_percent_of_their_mean": 13.5, "what_it_adds_to_a_via_of_10_by_10_nm_in_r²SCAN_ohm": 16.1, "specific_resistance_if_the_join_scattered_every_electron_at_random_from_r²SCAN's_leads_fOhm_m2": 0.941}, "adhesion": {"lower Ru | upper Pt2Si": {"work_of_adhesion_J_m2": {"r²SCAN": 3.38, "PBEsol": 3.68, "RPBE": 2.69}, "work_functions_of_the_parted_faces_in_r²SCAN_eV": {"lower half": 5.0, "upper half": 5.31}}}, "with_copper_for_comparison": {"Cu(111) | Ru(0001)": {"specific_resistance_fOhm_m2": {"r²SCAN": 1.05, "PBEsol": 1.06, "LAK": 1.04}, "work_of_adhesion_J_m2": {"r²SCAN": 3.33, "PBEsol": 3.56, "RPBE": 2.57}}, "Cu(111) | Pt2Si(112)": {"specific_resistance_fOhm_m2": {"r²SCAN": 1.02, "PBEsol": 1.04, "LAK": 1.02, "PBEsol+SOC": 1.16}, "work_of_adhesion_J_m2": {"r²SCAN": 2.5, "PBEsol": 2.68, "RPBE": 1.77}}}, "bonds_and_charges_in_r²SCAN": {"lower Ru | upper Pt2Si": {"spacing_of_the_two_first_layers_A": 2.26, "their_ranges_of_heights_A": [0.18, 0.22], "pairs_of_the_two_materials": {"Ru-Si": {"shortest_A": 2.49, "within_3.07_A": {"per_nm2": 10.8, "mean_A": 2.6}}, "Ru-Pt": {"shortest_A": 2.66, "within_3.37_A": {"per_nm2": 26.9, "mean_A": 2.83}}}, "atoms_at_the_interface": {"lower Ru": {"Ru": {"atoms": 15, "mean_bader_charge_e": 0.02}}, "upper Pt2Si": {"Si": {"atoms": 4, "mean_bader_charge_e": 1.2}, "Pt": {"atoms": 8, "mean_bader_charge_e": -0.79}}}}, "the leads' deeper relaxed planes": {"lower Ru": {"Ru": {"atoms": 30, "mean_bader_charge_e": 0.01}}, "upper Pt2Si": {"Si": {"atoms": 8, "mean_bader_charge_e": 1.63}, "Pt": {"atoms": 16, "mean_bader_charge_e": -0.75}}}, "net_bader_charge_e_per_nm2": {"lower Ru": 0.8, "upper Pt2Si": -0.8}}, "structure": {"about": "The relaxed slab. Its first 30 atoms and its next 24 are perfect crystal, which the lower and the upper lead continue.", "cell_A": [[7.033, 0.0, 0.0], [2.642, 13.2261, 0.0], [0.0, 0.0, 33.0]], "atoms_A": [["Ru", -0.003, 0.0, 8.643], ["Ru", 2.517, 0.882, 8.643], ["Ru", 5.038, 1.763, 8.643], ["Ru", 0.525, 2.645, 8.643], ["Ru", 3.046, 3.527, 8.643], ["Ru", 5.566, 4.409, 8.643], ["Ru", 1.054, 5.29, 8.643], ["Ru", 3.574, 6.172, 8.643], ["Ru", 6.095, 7.054, 8.643], ["Ru", 1.582, 7.936, 8.643], ["Ru", 4.102, 8.817, 8.643], ["Ru", 6.623, 9.699, 8.643], ["Ru", 2.11, 10.581, 8.643], ["Ru", 4.631, 11.463, 8.643], ["Ru", 7.151, 12.344, 8.643], ["Ru", 8.662, 12.051, 6.5], ["Ru", 4.149, 12.932, 6.5], ["Ru", 4.028, 0.588, 6.5], ["Ru", 6.548, 1.47, 6.5], ["Ru", 2.036, 2.351, 6.5], ["Ru", 4.556, 3.233, 6.5], ["Ru", 7.077, 4.115, 6.5], ["Ru", 2.564, 4.997, 6.5], ["Ru", 5.085, 5.878, 6.5], ["Ru", 7.605, 6.76, 6.5], ["Ru", 3.093, 7.642, 6.5], ["Ru", 5.613, 8.524, 6.5], ["Ru", 8.134, 9.405, 6.5], ["Ru", 3.621, 10.287, 6.5], ["Ru", 6.141, 11.169, 6.5], ["Si", 7.725, 4.351, 23.283], ["Si", 5.306, 1.044, 23.283], ["Si", 5.529, 10.964, 23.283], ["Si", 3.111, 7.657, 23.283], ["Pt", 2.948, 0.218, 23.284], ["Pt", 3.171, 10.137, 23.284], ["Pt", 7.785, 6.831, 23.284], ["Pt", 5.366, 3.524, 23.284], ["Pt", 0.632, 1.871, 23.282], ["Pt", 7.888, 11.791, 23.282], ["Pt", 5.469, 8.484, 23.282], ["Pt", 3.05, 5.178, 23.282], ["Si", 1.856, 1.139, 25.297], ["Si", 9.112, 11.058, 25.297], ["Si", 6.693, 7.752, 25.297], ["Si", 4.274, 4.445, 25.297], ["Pt", 6.753, 10.232, 25.298], ["Pt", 4.335, 6.925, 25.298], ["Pt", 1.916, 3.619, 25.298], ["Pt", 6.53, 0.312, 25.298], ["Pt", 4.438, 11.885, 25.296], ["Pt", 2.019, 8.579, 25.296], ["Pt", 6.633, 5.272, 25.296], ["Pt", 4.214, 1.966, 25.296], ["Ru", 8.619, 12.096, 15.009], ["Ru", 4.13, 12.981, 15.024], ["Ru", 4.042, 0.589, 14.989], ["Ru", 6.532, 1.504, 14.995], ["Ru", 2.037, 2.353, 15.001], ["Ru", 4.601, 3.238, 15.026], ["Ru", 7.123, 4.096, 15.001], ["Ru", 2.599, 4.998, 15.109], ["Ru", 5.116, 5.855, 14.99], ["Ru", 7.654, 6.765, 15.166], ["Ru", 3.104, 7.644, 14.996], ["Ru", 5.586, 8.55, 15.139], ["Ru", 8.121, 9.449, 14.999], ["Ru", 3.616, 10.297, 15.082], ["Ru", 6.107, 11.216, 15.002], ["Ru", 7.024, 0.012, 12.921], ["Ru", 2.524, 0.871, 12.92], ["Ru", 5.041, 1.754, 12.919], ["Ru", 0.536, 2.646, 12.916], ["Ru", 3.066, 3.547, 12.959], ["Ru", 5.591, 4.41, 12.922], ["Ru", 1.074, 5.297, 12.968], ["Ru", 3.578, 6.183, 12.932], ["Ru", 6.119, 7.064, 12.997], ["Ru", 8.61, 7.94, 12.944], ["Ru", 4.101, 8.81, 12.964], ["Ru", 6.602, 9.706, 12.948], ["Ru", 2.112, 10.575, 12.948], ["Ru", 4.61, 11.458, 12.936], ["Ru", 7.135, 12.325, 12.916], ["Ru", 8.658, 12.045, 10.779], ["Ru", 4.147, 12.928, 10.785], ["Ru", 4.028, 0.585, 10.773], ["Ru", 6.549, 1.473, 10.779], ["Ru", 2.04, 2.353, 10.784], ["Ru", 4.559, 3.232, 10.791], ["Ru", 7.087, 4.122, 10.783], ["Ru", 2.566, 4.999, 10.796], ["Ru", 5.09, 5.886, 10.796], ["Ru", 7.606, 6.757, 10.8], ["Ru", 3.091, 7.648, 10.79], ["Ru", 5.609, 8.518, 10.796], ["Ru", 8.127, 9.407, 10.791], ["Ru", 3.618, 10.28, 10.783], ["Ru", 6.133, 11.166, 10.78], ["Si", 1.784, 1.023, 17.19], ["Si", 9.043, 10.861, 17.139], ["Si", 6.587, 7.619, 17.246], ["Si", 4.171, 4.382, 17.194], ["Pt", 6.671, 10.043, 17.333], ["Pt", 4.234, 6.854, 17.341], ["Pt", 1.815, 3.586, 17.361], ["Pt", 6.504, 0.164, 17.322], ["Pt", 4.371, 11.67, 17.345], ["Pt", 1.919, 8.379, 17.338], ["Pt", 6.532, 5.205, 17.346], ["Pt", 4.084, 1.875, 17.331], ["Si", 5.537, 10.935, 19.294], ["Si", 3.086, 7.638, 19.327], ["Si", 7.683, 4.33, 19.306], ["Si", 5.295, 1.014, 19.229], ["Pt", 7.761, 6.811, 19.351], ["Pt", 5.338, 3.518, 19.288], ["Pt", 2.93, 0.191, 19.272], ["Pt", 3.142, 10.1, 19.299], ["Pt", 5.45, 8.454, 19.342], ["Pt", 3.037, 5.168, 19.322], ["Pt", 0.621, 1.843, 19.277], ["Pt", 7.888, 11.741, 19.262], ["Si", 6.614, 7.644, 21.322], ["Si", 4.195, 4.321, 21.303], ["Si", 1.778, 1.024, 21.289], ["Si", 9.035, 10.96, 21.293], ["Pt", 1.836, 3.498, 21.283], ["Pt", 6.446, 0.2, 21.265], ["Pt", 6.683, 10.126, 21.295], ["Pt", 4.257, 6.806, 21.306], ["Pt", 6.547, 5.16, 21.303], ["Pt", 4.141, 1.847, 21.267], ["Pt", 4.36, 11.777, 21.276], ["Pt", 1.939, 8.483, 21.307]]}, "run_times": ["r²SCAN relaxation of a bulk crystal, in our DFT code (2 atoms): 9 s on 8 vCPUs (AMD EPYC).", "r²SCAN relaxation of a bulk crystal, in our DFT code (3 atoms): 35 s on 16 vCPUs (Intel Xeon).", "r²SCAN relaxation of the bulk crystals on their common plane lattice, in our DFT code (3 atoms): 213 s on 16 vCPUs (Intel Xeon).", "search for the stack's forms with the learned potentials PET-MAD-XS and PET-MAD, 2 runs (135 atoms): 621 to 918 s each on 16 vCPUs (Intel Xeon).", "r²SCAN relaxation of the stack, in our DFT code, 6 runs (134 to 138 atoms): 599 to 2,461 s each on 16 vCPUs (AMD EPYC, Intel Xeon, Intel Xeon Platinum 8488C).", "r²SCAN single point of a strained bulk crystal, in our DFT code, 2 runs (2 to 3 atoms): 162 to 358 s each on 16 vCPUs (AMD EPYC, Intel Xeon).", "r²SCAN single point, in our DFT code (135 atoms): 81 s on one H100.", "r²SCAN relaxation of one of the parted halves, in our DFT code, 2 runs (60 to 75 atoms): 220 to 293 s each on 16 vCPUs (Intel Xeon).", "r²SCAN single point, in our DFT code, 2 runs (60 to 75 atoms): 687 to 2,942 s each on 16 vCPUs (AMD EPYC, Intel Xeon).", "PBEsol relaxation of a bulk crystal, in our DFT code (2 atoms): 10 s on 8 vCPUs (AMD EPYC).", "PBEsol relaxation of a bulk crystal, in our DFT code (3 atoms): 17 s on 16 vCPUs (AMD EPYC).", "PBEsol single point, in our DFT code, 2 runs (60 to 75 atoms): 403 to 924 s each on 16 vCPUs (Intel Xeon).", "RPBE relaxation of a bulk crystal, in our DFT code (2 atoms): 11 s on 8 vCPUs (AMD EPYC).", "RPBE relaxation of a bulk crystal, in our DFT code (3 atoms): 30 s on 16 vCPUs (Intel Xeon).", "RPBE single point, in our DFT code, 2 runs (60 to 75 atoms): 294 to 826 s each on 16 vCPUs (AMD EPYC).", "PBEsol single point, in our DFT code (135 atoms): 823 s on 32 vCPUs (Intel Xeon).", "RPBE single point, in our DFT code (135 atoms): 773 s on 32 vCPUs (AMD EPYC).", "r²SCAN transmission in our DFT code (270 atoms): 220 s on one H100.", "PBEsol transmission in our DFT code (270 atoms): 138 s on one H100.", "LAK transmission in our DFT code (270 atoms): 209 s on one H100.", "PBEsol+SOC transmission in our DFT code (270 atoms): 1,051 s on one H100."]}